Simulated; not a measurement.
{"formula": "Zr6IrN4", "space_group": "Cmcm", "property": "band gap", "method": {"name": "HSE06, without phonons or spin–orbit coupling, but for the values that name the coupling", "program": "dft", "known_error": "In our tests HSE06 closed several narrow gaps, of up to 0.3 eV, and an optical one of 0.75 eV. A zero can also be false where the real crystal has a lower symmetry."}, "notes": ["The calculation keeps the crystal's symmetry, so it could miss a gap that needs orbitals or charges to order, or atoms to pair."], "structure": {"cell": {"a": 3.296, "b": 11.065, "c": 17.258}, "sites": [["Zr", "4a", 0, 0, 0], ["Zr", "4c", 0, 0.1526, 0.25], ["Zr", "8f", 0, 0.2752, 0.5795], ["Zr", "8f", 0, 0.4596, 0.1514], ["Ir", "4c", 0, 0.8381, 0.25], ["N", "8f", 0, 0.0953, 0.1197], ["N", "8f", 0, 0.3625, 0.0389]], "relaxed_in": "r²SCAN", "starting_structure": "a calculated one from the Alexandria database"}, "values": {"band_gap_eV": 0.0, "band_gap_with_spin_orbit_eV": 0.0}, "ground_state": {"method": "r²SCAN", "program": "dft", "energy_above_hull_meV_per_atom": 18, "band_gap_eV": 0.0, "band_gap_with_spin_orbit_eV": 0.0, "magnetic_order": "none"}, "notes_on_the_results": {"notes": ["When HSE06 is made self-consistent with spin–orbit coupling, there is still no gap."]}, "run_times": {"this_property": ["HSE06 single point with band energies (22 atoms, 54 k-points, bands at 14 k-points): 84 s on 16 vCPUs (Intel Xeon).", "HSE06 single point (22 atoms, 54 k-points): 37 s on 16 vCPUs (Intel Xeon).", "r²SCAN+SOC single point with band energies (22 atoms, 80 k-points, with a search for the band edges over many further k-points): 2.6 min on 16 vCPUs (Intel Xeon).", "HSE06+SOC single point with band energies (22 atoms, 54 k-points, bands at 4 k-points): 8.9 min on 16 vCPUs (AMD EPYC).", "Together these used 3.6 vCPU-hours."]}}